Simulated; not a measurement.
{"formula": "MgGa2Te4", "space_group": "I-4", "property": "Pockels effect", "method": {"name": "r²SCAN perturbation theory for χ⁽²⁾, the Raman tensors and the Born charges, and r²SCAN+rVV10 finite displacements for the vibrations at Γ, in a clamped cell at 0 K and at low optical frequency", "program": "The DFT code, with our own scripts for combining those by Veithen, Gonze and Ghosez's formula", "known_error": "In our tests on ten bulk crystals with gaps over 1.5 eV in r²SCAN, a main entry was typically 16% from the measured one and 0.6 to 1.3 times it, but three or four times off against films of AlN and GaN, and other entries were rougher."}, "notes": ["r is in Voigt's notation, with x, y and z along a, b and c. Symmetry gives the entries that aren't listed, and all change sign in the inverted crystal.", "Each largest value is over all polarisations of the light and directions of the field. The field's sense, which isn't given, is the one that makes r positive, and its parts' signs follow that.", "A field E changes the refractive index n by −n³rE/2.", "The values leave out spin–orbit coupling.", "The remaining notes are on the crystal's structure and ground state.", "The gap in r²SCAN+rVV10 is typically 20 to 30% too narrow, by our tests.", "With spin–orbit coupling a gap in r²SCAN+rVV10 is usually too narrow, so it needn't be nearer the real one than the gap without."], "structure": {"cell": {"a": 6.17, "c": 11.737}, "sites": [["Mg", "2a", 0, 0, 0], ["Ga", "2b", 0, 0, 0.5], ["Ga", "2c", 0, 0.5, 0.25], ["Te", "8g", 0.2274, 0.2487, 0.6369]], "relaxed_in": "r²SCAN+rVV10", "starting_structure": "a calculated one, made by putting other elements into a structure from the Materials Project or the Crystallography Open Database and relaxing it with the learned potential PET-OMat"}, "values": {"largest_r_pm_per_V": 5.96, "largest_n3r_pm_per_V": 129, "largest_n3r_over_the_permittivity_along_the_field_pm_per_V": 12.6, "of_the_largest_r": {"light_polarised": "at θ = 53° from z and φ = −37° from x", "field": "at θ = 58° from z and φ = −39° from x", "electrons_part_pm_per_V": 5.57, "ions_part_pm_per_V": 0.39, "clamped_permittivity_along_the_field": 10.2, "vibrations_that_give_most": [{"frequency_cm-1": 59, "part_pm_per_V": 0.44, "kinetic_energy": "82% on Te and 12% on Ga"}, {"frequency_cm-1": 78, "part_pm_per_V": 0.25, "kinetic_energy": "71% on Te and 27% on Ga"}, {"frequency_cm-1": 194, "part_pm_per_V": -0.25, "kinetic_energy": "63% on Ga and 36% on Te"}]}, "r_pm_per_V": {"r41": -5.1, "r63": -4.74, "r13": 1.44, "r51": 1.28}, "electrons_parts_pm_per_V": {"r41": -4.61, "r63": -4.85, "r13": 1.25, "r51": 1.18}, "ions_parts_pm_per_V": {"r41": -0.5, "r63": 0.11, "r13": 0.2, "r51": 0.1}, "refractive_indices_for_light_polarised": {"across c": 2.757, "along c": 2.829}}, "ground_state": {"method": "r²SCAN+rVV10", "program": "dft", "energy_above_hull_meV_per_atom": 0, "magnetic_order": "none"}, "notes_on_the_results": {"notes": ["The electrons' response keeps r²SCAN's own gap, which is about 1.8 eV on its k-mesh, though a mesh can miss the band edges. The cell is clamped, as above its acoustic resonances, so the part that a piezoelectric strain adds is left out.", "The product n³r is largest for about the same light and field as r.", "The ratio of n³r to the clamped permittivity along the field is largest for about the same light and field as r."]}, "run_times": {"this_property": ["r²SCAN DFPT Raman tensors and χ⁽²⁾ with their ground state (7 atoms, 4×4×4 k-mesh, 7×7×7 k-mesh for the density and further k-points of its own for the field's response): 2.5 min on 16 vCPUs (AMD EPYC).", "r²SCAN+rVV10 finite-difference Γ-point phonons with their ground state (7 atoms, 75 k-points): 3.0 min on 4 vCPUs (Intel Xeon Platinum 8488C).", "r²SCAN DFPT permittivity and Born charges with their ground state (7 atoms, 75 k-points, further k-points of its own for the field's response): 35 s on 4 vCPUs (AMD EPYC 9R45).", "Together these used 54 vCPU-minutes."]}}